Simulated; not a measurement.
{"formula": "Ti2FeNiSb2", "space_group": "I-42d", "property": "relaxed structure and formation energy", "method": {"name": "r²SCAN", "program": "dft", "known_error": "On compounds other than oxides and halides in our tests, it missed measured formation enthalpies by 0.06 eV per atom and volumes by 1.6% on average. Its competing phases and elements may have used one too. Put on one zero, their energies agreed within 0.13 meV per atom in nine of ten, but about one magnetic run in fifty ended in another state."}, "notes": ["A learned potential took the relaxation's first steps, and DFT finished it. No distortion of lower symmetry was looked for, except any that an order of spins or orbitals brings, so the crystal may be unstable against one.", "The values with spin–orbit coupling rest on a further run, with no atom moved. All the others leave it out.", "The hull is built from a list of measured and predicted phases of these elements, in the same method. Most of those were relaxed by a learned potential and then loosely by DFT, which in a few left the potential's cell as it was.", "In our tests the cohesive energies of 22 transition metals missed by 0.4 eV per atom on average, and a compound carries its elements' errors in proportion.", "r²SCAN puts the magnetic metals Cr, Fe and Co too low in energy beside many of their compounds, so one that has been made can seem unstable, most of all where that element is among its competing phases. In our tests, the formation energies of CoSb, Co₂P, Zr₂Co, HfCo₂, FeGe, FeSi and Cr₃Si lay about 0.1 to 0.2 eV per atom above measured ones, but those of Pt's alloys with Cr or Fe (CrPt₃, FePt, FePt₃ and Fe₃Pt) lay about as far below."], "caution": "Some of these results are doubtful; see the notes after them.", "structure": {"cell": {"a": 5.883, "c": 11.745}, "sites": [["Ti", "8d", 0.2393, 0.25, 0.125], ["Fe", "4a", 0, 0, 0], ["Ni", "4b", 0, 0, 0.5], ["Sb", "8d", 0.7497, 0.25, 0.125]], "relaxed_in": "r²SCAN", "before_relaxation": {"source": "a calculated one from the Open Quantum Materials Database", "space_group": "I-42d", "cell": {"a": 5.908, "c": 11.786}, "sites": [["Ti", "8d", 0.2399, 0.25, 0.125], ["Fe", "4a", 0, 0, 0], ["Ni", "4b", 0, 0, 0.5], ["Sb", "8d", 0.7505, 0.25, 0.125]]}}, "values": {"formation_energy_eV_per_atom": -0.576, "energy_above_hull_meV_per_atom": 0, "cohesive_energy_eV_per_atom": 4.54, "band_gap_eV": 0.76, "gap_is_direct": false, "least_direct_gap_eV": 1.11, "density_g_per_cm3": 7.42, "volume_Å3_per_atom": 16.94, "magnetic_order": "none", "formation_energy_with_spin_orbit_eV_per_atom": -0.573, "band_gap_with_spin_orbit_eV": 0.75, "least_direct_gap_with_spin_orbit_eV": 1.1, "dimensions_of_bonding": 3, "is_polar": false, "nearest_neighbours_Å": {"Ti–Fe": 2.51, "Ni–Sb": 2.54}, "neighbours": {"Ti": "2 Fe at 2.51 Å, 2 Ni at 2.58 Å and 6 Sb (1 at 2.88, 4 at 2.94 and 1 at 3.00 Å)", "Fe": "4 Ti at 2.51 Å and 4 Sb at 2.55 Å", "Ni": "4 Sb at 2.54 Å and 4 Ti at 2.58 Å", "Sb": "2 Ni at 2.54 Å, 2 Fe at 2.55 Å and 6 Ti (1 at 2.88, 4 at 2.94 and 1 at 3.00 Å)"}, "lowest_mixture_of_other_formulas": [{"formula": "Ti3Ni4Sb4", "space_group": "I-42m", "share_of_atoms": 0.458, "formation_energy_eV_per_atom": -0.629, "structure_is_from": "OQMD"}, {"formula": "TiSb", "space_group": "P6_3/mmc", "share_of_atoms": 0.333, "formation_energy_eV_per_atom": -0.567, "structure_is_from": "the Materials Project"}, {"formula": "TiFe2", "space_group": "Fd-3m", "share_of_atoms": 0.125, "formation_energy_eV_per_atom": -0.218, "structure_is_by_analogy": true}, {"formula": "Fe", "share_of_atoms": 0.083}], "energy_above_that_mixture_meV_per_atom": -71}, "notes_on_the_results": {"notes": ["The formation energy is relative to ω-Ti (lower in r²SCAN than its usual form), ferromagnetic bcc Fe, ferromagnetic fcc Ni and rhombohedral Sb.", "The TiFe₂ in the mixture lies 7 meV per atom below a measured form, which is in space group P6_3/mmc (COD 1539904).", "Another structure of this formula, one from the Materials Project in space group R3m, lies 3 meV per atom above the crystal, which counts as a tie, and has nearly the same volume.", "The relaxed crystal is itself among the listed phases, one from OQMD.", "No moments survive from a start with parallel spins.", "The band gap is indirect, from the zone-boundary point k = (0.5, 0.5, 0) to a point near k = (0, 0, 0.74). The least direct gap lies at a point near k = (0.11, 0, 0.39). Here k is in the reciprocal axes of the conventional cell.", "Without spin–orbit coupling, a narrow gap in r²SCAN of a compound of Sb, Te, Hg or Tl can be too wide as well as too narrow."]}, "run_times": {"relaxation_and_ground_state": ["The learned potential PET-OMat, first guess at the structure, which DFT may not use (12 atoms): 8 s on 4 vCPUs (AMD EPYC).", "r²SCAN single point, 4 runs (12 atoms): from 10 s (75 k-points) to 42 s (75 k-points, spin-polarised) on 4 vCPUs (AMD EPYC), summing to 1.7 min.", "r²SCAN relaxation (12 atoms, 5×5×5 k-mesh, 5 steps): 24 s on 4 vCPUs (AMD EPYC).", "r²SCAN single point with band energies, 3 runs (12 atoms, 147 k-points): from 18 s (bands at 11 k-points) to 36 s (bands at 72 k-points) on 4 vCPUs (AMD EPYC), summing to 74 s.", "r²SCAN+SOC single point with band energies (12 atoms, 75 k-points, bands at 12 k-points): 26 s on 16 vCPUs (AMD EPYC).", "Together these used 21 vCPU-minutes."]}}